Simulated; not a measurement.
{"formula": "La5AuSn2", "space_group": "Pbam", "property": "Mössbauer parameters", "of": {"nucleus": "197Au"}, "method": {"name": "r²SCAN", "program": "dft", "known_error": "Those of linear gold(I) were 11 to 38% too small, and those of square-planar gold(III) up to 1.9 mm/s off, most of all where the measured one is near zero."}, "notes": ["Spin–orbit coupling is left out, which can move the gradients at and beside Au and Sn. In our tests it moved some heavy elements' by next to nothing, and Bi's in Bi₂Se₃ by over half.", "The line was fitted to shifts from −1.47 to +2.45 mm/s, so one outside that range may be further off."], "caution": "The crystal's structure or ground state is in some doubt; see the notes after the results.", "values": {"sites": {"Au": {"isomer_shift_mm_per_s": null, "quadrupole_splitting_mm_per_s": -1.56, "Vzz_1e21_V_per_m2": -14.6, "asymmetry": 0.22, "Vzz_axis": "towards a neighbouring La"}}}, "structure": {"cell": {"a": 8.362, "b": 13.019, "c": 4.881}, "sites": [["La", "2a", 0, 0, 0], ["La", "4g", 0.1579, 0.2837, 0], ["La", "4h", 0.1873, 0.5655, 0.5], ["Au", "2c", 0, 0.5, 0], ["Sn", "4h", 0.0689, 0.8292, 0.5]], "relaxed_in": "r²SCAN", "starting_structure": "a calculated one from the Alexandria database"}, "ground_state": {"method": "r²SCAN", "program": "dft", "energy_above_hull_meV_per_atom": 12, "magnetic_order": "none"}, "notes_on_the_results": {"notes": ["The parameters are for atoms at rest. Velocities are for the γ ray of 77.3 keV. The splitting has the sign of eQVzz, for the ground level's tabulated quadrupole moment Q of +547 mb (Stone, IAEA, INDC(NDS)-0833, 2021).", "At Au the isomer shift comes out as +7.87 mm/s.", "By Löwdin's projections in the DFT code, Au's d orbitals hold 9.47 electrons, and dxy + dx²−y² − (dxz + dyz)/2 − dz² is 0.00, with z along the axis of Vzz. These counts move charge from anions to cations, so they compare only between sites with like neighbours, and to about 0.03 electron. A positive imbalance makes Vzz more positive, but uneven p orbitals, which aren't counted, often outweigh it.", "The isomer shift is against a source in Pt, from the density at the nucleus by a straight line that is fitted to the measured shifts of 12 sites. It misses those by nearly a fifth of their range, so the shift isn't given as a value.", "The remaining notes are on the crystal's structure and ground state.", "The crystal lies 12 meV per atom above another structure of this formula, one built by analogy with a form of La₅CoSn₂, in space group Pnma."]}, "run_times": {"this_property": ["r²SCAN single point with electric field gradients (16 atoms, 360 k-points): 4.7 min on 4 vCPUs (Intel Xeon).", "r²SCAN single point with electric field gradients on a coarser k-mesh as a check (16 atoms, 180 k-points): 63 s on 4 vCPUs (Intel Xeon).", "r²SCAN single point (16 atoms, 180 k-points): 33 s on 16 vCPUs (AMD EPYC).", "Together these used 32 vCPU-minutes."]}}